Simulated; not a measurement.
{"formula": "Rb2Nb3Cl9", "space_group": "C2/m", "property": "lattice thermal conductivity", "of": {"temperature_K": 600}, "method": {"name": "the phonons' Boltzmann equation with three-phonon, four-phonon and isotope scattering, and wave-like tunnelling between branches, on forces from r²SCAN+rVV10", "program": "The DFT code, phono3py 4.13 and FourPhonon 1.3, with our own scripts for the force constants", "known_error": "In our test of r²SCAN near 300 K on 7 crystals with such strongly damped phonons, it was typically a factor of 1.4 from the measured value, and mostly too low."}, "notes": ["The crystal is taken as perfectly ordered, and any mixing of its elements on one kind of site, as in a solid solution, would usually lower the conductivity, and greatly if their masses differ widely.", "The conductivity is a mean over directions, for the perfect lattice as it is at 0 K, whether or not that survives to this temperature.", "The force constants were fitted to the forces in 70 randomly displaced supercells, with Born charges found by perturbation theory with r²SCAN.", "The strongest bonds set the cubic forces' share, which says little of a loosely held atom.", "The carriers' medians are weighted by the heat that each mode carries, and that of the free path needn't be the product of the other two. These medians follow whichever modes still carry the heat, so more scattering can raise them.", "Branches are counted from the lowest at each wavevector.", "The phonons' mesh has 210 wavevectors, and a listed mode's share of the heat is that of all its equivalent wavevectors together. The modes nearest Γ also stand for the longer waves that the mesh misses, so their shares, and those of the lowest frequencies, depend on the mesh. The four-phonon rates are sampled at random, so the lifetime and share of a mode that is scattered mostly that way can be far off.", "Tunnelling between branches is in the conductivity, and is left out of the shares of the heat and of the medians.", "An element's sites are numbered in the order in which the structure lists them.", "Wavevectors q are in the reciprocal axes of the conventional cell.", "The remaining notes are on the crystal's structure and ground state.", "The gap of a halide in r²SCAN+rVV10 is typically 25 to 35% too narrow, by our tests."], "caution": "Some of these results are doubtful; see the notes after them.", "values": {"conductivity_W_per_m_K": 0.33, "conductivity_by_axis_W_per_m_K": {"a": 0.38, "b": 0.27, "c": 0.34}, "principal_conductivities_W_per_m_K": [0.27, 0.34, 0.39], "isotopically_pure_conductivity_W_per_m_K": 0.33, "conductivity_in_100_nm_grains_W_per_m_K": 0.32, "conductivity_by_axis_within_one_100_nm_grain_W_per_m_K": {"a": 0.37, "b": 0.26, "c": 0.32}, "frequency_below_which_heat_is_carried_in_100_nm_grains_cm-1": {"50%": 21, "90%": 78}, "percent_of_heat_by_the_lowest_three_branches_in_100_nm_grains": 69, "lattice_thermal_diffusivity_mm2_per_s": 0.21, "isochoric_heat_capacity_MJ_per_m3_K": 1.56, "heat_carriers": {"median_free_path_nm": 4.5, "median_speed_km_per_s": 1.4, "median_lifetime_ps": 2.9, "percent_of_heat_capacity_that_carries_half_the_heat": 0.69}, "frequency_below_which_heat_is_carried_cm-1": {"50%": 20, "90%": 72}, "percent_of_heat_by_frequency_cm-1": {"0 to 25": 63, "25 to 50": 21, "50 to 75": 7, "75 to 100": 2, "100 to 125": 1, "125 to 150": 1, "150 to 175": 0, "175 to 200": 0, "200 to 225": 1, "over 225": 4}, "percent_of_heat_by_branch": {"1": 19, "2": 31, "3": 22, "4": 4, "5": 4, "6": 4, "7 to 84": 16}, "modes_that_carry_the_most_heat": [{"branch": 2, "at": "q = (1/5, 0, −1/7)", "equivalent_wavevectors": 2, "frequency_cm-1": 10, "speed_km_per_s": 2.0, "lifetime_ps": 15, "percent_of_heat": 3.9}, {"branch": 3, "at": "q = (0, 0, 1/7)", "equivalent_wavevectors": 2, "frequency_cm-1": 18, "speed_km_per_s": 3.0, "lifetime_ps": 6.8, "percent_of_heat": 3.4}, {"branch": 3, "at": "q = (1/5, 0, −1/7)", "equivalent_wavevectors": 2, "frequency_cm-1": 19, "speed_km_per_s": 2.7, "lifetime_ps": 5.8, "percent_of_heat": 2.8}, {"branch": 3, "at": "q = (1/5, 0, 0)", "equivalent_wavevectors": 2, "frequency_cm-1": 21, "speed_km_per_s": 2.8, "lifetime_ps": 5.1, "percent_of_heat": 2.7}, {"branch": 2, "at": "q = (0, 0, 1/7)", "equivalent_wavevectors": 2, "frequency_cm-1": 7, "speed_km_per_s": 1.2, "lifetime_ps": 32, "percent_of_heat": 2.6}, {"branch": 2, "at": "q = (1/5, 0, 0)", "equivalent_wavevectors": 2, "frequency_cm-1": 12, "speed_km_per_s": 2.0, "lifetime_ps": 9.7, "percent_of_heat": 2.5}, {"branch": 2, "at": "q = (1/5, 1/3, 0)", "equivalent_wavevectors": 4, "frequency_cm-1": 15, "speed_km_per_s": 1.8, "lifetime_ps": 6.1, "percent_of_heat": 2.3}, {"branch": 3, "at": "q = (0, 1/3, 1/7)", "equivalent_wavevectors": 4, "frequency_cm-1": 20, "speed_km_per_s": 2.2, "lifetime_ps": 3.7, "percent_of_heat": 2.2}], "heat_capacity_weighted_anharmonic_linewidth_percent_of_frequency": 7.6, "that_linewidth_without_four_phonon_scattering_percent": 5.0, "cubic_forces_at_classical_thermal_displacements_percent_of_harmonic": 25, "four_phonon_percent_of_heat_carrying_phonons_scattering": 21, "tunnelling_percent_of_conductivity": 55}, "structure": {"cell": {"a": 10.658, "b": 16.055, "c": 9.654, "beta": 117.75}, "sites": [["Rb", "8j", 0.0988, 0.1551, 0.322], ["Nb", "4i", 0.3973, 0, 0.1376], ["Nb", "8j", 0.1367, 0.4091, 0.1413], ["Cl", "4g", 0, 0.2849, 0], ["Cl", "4i", 0.1738, 0, 0.6653], ["Cl", "4i", 0.2683, 0, 0.3039], ["Cl", "8j", 0.0399, 0.3918, 0.3262], ["Cl", "8j", 0.1914, 0.2056, 0.681], ["Cl", "8j", 0.218, 0.1083, 0.9953]], "relaxed_in": "r²SCAN+rVV10", "starting_structure": "a calculated one from the Materials Project"}, "ground_state": {"method": "r²SCAN+rVV10", "program": "dft", "energy_above_hull_meV_per_atom": 0, "magnetic_order": "none"}, "notes_on_the_results": {"notes": ["The direction of the lowest principal value lies along b.", "The conductivity would be 14% higher without four-phonon scattering, and unchanged in the relaxation-time approximation.", "Our own correction for the longest sound waves, which phono3py's mesh samples poorly, gives 7% of the conductivity.", "The grains' walls are taken to scatter every phonon. The conductivity in grains includes 0.18 W/(m K) of tunnelling, which was calculated again with the walls' scattering added to the modes' widths. The values by axis within one grain include tunnelling.", "Tunnelling isn't calculated again for the mean values without four-phonon scattering and with one isotope of each element, but is held at 0.18 W/(m K).", "By the fitted force constants, the lowest optical mode at Γ is 35 cm⁻¹, with 56% of its kinetic energy on Rb and 35% on Cl (16% on Cl5); and the lowest mode of the waves that double the cell, at q = (1/2, 1/2, 1/2), is 12 cm⁻¹, with 47% of its kinetic energy on Cl (12% on Cl3 and 11% on Cl5), 41% on Rb and 12% on Nb. Under 40 cm⁻¹ the fit can be off by tens of cm⁻¹, and can hide a weak instability. A mode can be low because its atoms are heavy, so these shares needn't show which atom is held most loosely.", "At 600 K its phonons are strongly damped. Heat then also shifts their frequencies, which is left out, and can change the value by a third or more.", "In its harmonic spectrum, by frozen waves, a mode at Γ or on the zone's boundary is too soft, beside the calculation's noise, to be sure of its frequency or that it's real."]}, "run_times": {"this_property": ["Drawing of randomly displaced supercells: 3 s on 4 vCPUs (Intel Xeon).", "r²SCAN+rVV10 single point, 74 runs: from 17 s (84 atoms, 4 k-points) to 2.3 min (140 atoms, 2×2×2 k-mesh) on 16 vCPUs (Intel Xeon), summing to 55 min.", "r²SCAN DFPT permittivity and Born charges with their ground state (28 atoms, 36 k-points, further k-points of its own for the field's response): 45 s on 16 vCPUs (Intel Xeon).", "phono3py and FourPhonon, phonon Boltzmann transport with three-phonon scattering and randomly sampled four-phonon processes, after a fit of force constants to given forces (28 atoms, 210 three-phonon q-points): 7.9 min on 16 vCPUs (AMD EPYC).", "Together these used 17 vCPU-hours."]}}